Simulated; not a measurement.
{"formula": "PdSe2", "space_group": "P2_1/c", "property": "point defect", "of": {"defect": "Se vacancy"}, "method": {"name": "DD-RSH-CAM supercell at one k-point, with the atoms held where r²SCAN+rVV10 left them after a search in PBEsol, and corrected for its size", "program": "VASP 6.6.1, with our DFT code for the band gap and the permittivities, and pydefect 0.10.1 for the correction", "known_error": "Seven anion vacancies' levels were 0.2 eV from measured ones on average."}, "notes": ["Charges from +2 to −4 were calculated, in a supercell of 48 atoms whose images lie 10.1 Å apart. There, at one mean-value k-point, away from Γ, VASP relaxed 21 defect structures with PBEsol, and then, with r²SCAN+rVV10, the best at each charge that the defect held. A relaxation stops, often at its first step in the second functional, once it is predicted to gain under 4 meV more in the first or 8 meV in the second, and that gain is counted. One that runs out of steps may have up to 50 meV left. The size correction (after Kumagai and Oba) uses a static permittivity of 9.0 to 18.1 by axis."], "caution": "The crystal's structure or ground state is in some doubt; see the notes after the results.", "values": {"host_band_gap_eV": 1.07, "stable_charges": [0, -1], "transition_levels": [{"charges": "0/-1", "above_valence_band_eV": 0.73, "below_conduction_band_eV": 0.35}]}, "structure": {"cell": {"a": 4.176, "b": 5.723, "c": 5.88, "beta": 110.62}, "sites": [["Pd", "2a", 0, 0, 0], ["Se", "4e", 0.191, 0.1098, 0.6658]], "relaxed_in": "r²SCAN+rVV10", "starting_structure": "a calculated one from the Alexandria database"}, "ground_state": {"method": "r²SCAN+rVV10", "program": "our DFT code", "energy_above_hull_meV_per_atom": 10, "magnetic_order": "none"}, "notes_on_the_results": {"notes": ["VASP then ran DD-RSH-CAM on five of the defect's structures and on the perfect cell, with the atoms held. Those are the states that were stable in r²SCAN or might become so, and the hybrid hasn't tested any other charge. The valence-band top is the perfect cell's highest level, moved by r²SCAN's step from its k-point to the true top, and the gap of 1.1 eV is DD-RSH-CAM's by our DFT code. DD-RSH-CAM's share of exact exchange falls from 100% at short range to 7% at long range, which is the inverse of the crystal's electronic permittivity, and is half way between at 0.4 Å. Where a band edge is made of d levels whose shell isn't full, DD-RSH-CAM's gap can be far too wide: by 1 to 3 eV in the monoxides from MnO to NiO (Liu et al., 2020, J. Phys.: Condens. Matter 32, 015502). In our tests it is 0.7 eV too wide in TiO₂, whose shell is empty, and in LiCoO₂, whose cobalt has no moment, it is 6.5 eV where HSE06 gives 4.2.", "As the Fermi level rises through the gap, the defect's charge goes from 0 to −1. (0/−1) lies 0.73 eV above the valence-band top and 0.35 eV below the conduction-band bottom. No positive state was found to be stable in the gap (though the crossing (+1/0) lies only 0.16 eV inside the valence band).", "Counting from the valence-band top, the study from r²SCAN+rVV10's energies, in HSE06's gap of 1.0 eV, has (0/−1) at 0.74 eV; (−1/−2) at 1.00 eV. That puts (0/−1) 0.30 eV and (−1/−2) 0.04 eV below HSE06's conduction-band bottom.", "At a charge of 0, its nearest Se (at first 2.40 Å away) moves about 0.75 Å inwards, and its 2 nearest Pd (at first 2.45 Å away) move by up to 0.3 Å outwards and 0.1 Å inwards. At a charge of −1, with one unpaired electron and 53% of the atoms' spin on one Pd, its nearest Se (at first 2.40 Å away) moves about 0.75 Å inwards, and its 2 nearest Pd (at first 2.45 Å away) move by up to 0.3 Å outwards and 0.1 Å inwards.", "The remaining notes are on the crystal's structure and ground state.", "The crystal lies 10 meV per atom above another structure of this formula, one built by analogy with a form of PtSe₂, in space group P-3m1.", "In r²SCAN+rVV10, a gap as narrow as this crystal's is often half the real one, or less."]}, "run_times": {"this_property": ["Our DFT code, r²SCAN DFPT permittivity and Born charges with their ground state (6 atoms, 320 k-points, further k-points of its own for the field's response): 47 s on 16 vCPUs (AMD EPYC).", "Our DFT code, RPA@r²SCAN dielectric matrix at one q-point with its ground state (6 atoms, 4 k-points, 1,181 empty bands, 150 eV screening cutoff): 15 s on 16 vCPUs (Intel Xeon).", "Our DFT code, DD-RSH-CAM single point (6 atoms, 126 k-points): 56 s on 16 vCPUs (Intel Xeon).", "Our DFT code, DD-RSH-CAM's screened stand-in single point with band energies (6 atoms, 126 k-points, bands at 8 k-points): 2.3 min on 16 vCPUs (Intel Xeon).", "Our DFT code, r²SCAN single point, 2 runs (6 atoms): 7 s (72 k-points) and 16 s (320 k-points) on 4 vCPUs (AMD EPYC).", "Our DFT code, r²SCAN single point with band energies (6 atoms, 162 k-points, bands at 277 k-points): 10 s on 16 vCPUs (AMD EPYC).", "Our DFT code, r²SCAN single point with band energies, 2 runs (6 atoms, 162 k-points): 10 s (bands at 15 k-points) and 12 s (bands at 44 k-points) on 4 vCPUs (AMD EPYC).", "Our DFT code, HSE06 single point with band energies (6 atoms, 126 k-points, bands at 8 k-points): 2.4 min on 16 vCPUs (Intel Xeon).", "Our DFT code, r²SCAN single point with band energies (6 atoms, 160 k-points, bands at 4 k-points): 16 s on 4 vCPUs (Intel Xeon).", "Our DFT code, r²SCAN DFPT Γ-point phonons, permittivity and Born charges with their ground state (6 atoms, 320 k-points, further k-points of its own for the field's response): 1.8 min on 16 vCPUs (Intel Xeon).", "pydefect, finite-size charge corrections, 28 runs: 2 to 5 s each on 4 vCPUs, summing to 69 s.", "Its runs, timed or not, include those on the perfect crystal, and the semilocal search for the defect's structures."]}}